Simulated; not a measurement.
{"formula": "La2PdZn3", "space_group": "Pmm2", "property": "vacancy", "of": {"defect": "La vacancy", "site": ["La", "1a", 0, 0, 0], "charge": 0}, "method": {"name": "r²SCAN supercell, relaxed in a fixed cell", "program": "dft", "known_error": "In 25 pure metals the vacancy's energy was 0.3 eV from the measured one on average and up to 1.1 eV off; no alloy or metallic compound was checked, and of magnetic compounds only two oxides, whose O vacancies were 0.3 and 0.9 eV too high."}, "notes": ["It is in a supercell of 48 atoms that repeats every 11.0 Å.", "In the compound the chemical potential of La is at most its element's, and wherever it is lower, the vacancy costs less by as much.", "An element's sites are numbered in the order in which the structure lists them."], "values": {"formation_energy_with_its_atom_put_in_its_element_eV": 2.84, "the_same_with_no_atom_moved_eV": 3.16, "element_as": "double hcp La (space group P6_3/mmc)", "change_of_net_moment_muB": 0.0}, "structure": {"cell": {"a": 3.861, "b": 4.508, "c": 7.834}, "sites": [["La", "1a", 0, 0, 0], ["La", "1b", 0, 0.5, 0.4742], ["Pd", "1c", 0.5, 0, 0.323], ["Zn", "1c", 0.5, 0, 0.6613], ["Zn", "1d", 0.5, 0.5, 0.1462], ["Zn", "1d", 0.5, 0.5, 0.8159]], "relaxed_in": "r²SCAN", "starting_structure": "a calculated one from the Alexandria database"}, "ground_state": {"method": "r²SCAN", "program": "dft", "energy_above_hull_meV_per_atom": 20, "magnetic_order": "none"}, "notes_on_the_results": {"notes": ["Of the sites that DFT relaxed, the cheapest is La1.", "Relaxing moves the nearest atoms: 10 Zn by between 0.41 Å inwards and 0.30 Å outwards; 2 Pd by 0.02 Å inwards. The distances that shorten by 0.4 Å or more, to under 3.6 Å, are 6 Zn–Zn from 3.86 to 3.02 Å, 2 Zn–Zn from 3.86 to 3.15 Å and 4 Zn–Zn from 3.86 to 3.31 Å.", "The vacancy is set against the supercell relaxed without it, which lies 0.19 eV under the undistorted crystal. A learned potential (PET-OMat) gave DFT its first guesses. It finds the crystal itself ready to distort, as DFT does, so it didn't look for other minima, and one may be lower. From the undistorted crystal, DFT reached the same energy. Also relaxed: La2, 0.40 eV higher (its largest move is Zn's 0.49 Å and its shortest new contact is Zn–Zn at 2.88 Å). That comparison is only on the relaxation's coarser k-points."]}, "run_times": {"this_property": ["The learned potential PET-OMat, relaxations of a supercell with a vacancy (47 atoms, 2 defect positions): 67 s on 16 vCPUs (AMD EPYC).", "r²SCAN relaxation in a fixed cell, 5 runs (16 k-points): from 34 s (47 atoms, 6 steps) to 1.9 min (47 atoms, 9 steps) on 16 vCPUs, summing to 5.6 min.", "r²SCAN single point, 12 runs: from 28 s (47 atoms, 16 k-points) to 3.4 min (48 atoms, 128 k-points) on 16 vCPUs (Intel Xeon), summing to 17 min.", "r²SCAN single point, 2 runs (6 atoms): 16 s (128 k-points) and 66 s (1,024 k-points) on 4 vCPUs (Intel Xeon).", "Together these used 6.4 vCPU-hours.", "Its runs, timed or not, include those on the perfect crystal, but not any shared ones behind its element's energy."]}}